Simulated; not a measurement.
{"formula": "Bi(TeO3)I", "space_group": "P2_1/c", "property": "surface energy and band edges", "of": {"face": "(1 1 0)", "termination": "O, with O (out of TeO2) at 0.12 Å, Te at 0.29 Å, TeO (out of TeO2) at 1.06 Å and O at 1.55 Å beneath it as cut"}, "method": {"name": "r²SCAN+rVV10 on a slab, with HSE06 for the band edges that are marked so", "program": "dft", "known_error": "In our tests on ten faces, ionisation energies were on average 0.4 eV off in HSE06 and 0.8 in r²SCAN, and up to 1.1 and 1.7 too low (MgO), and seven faces' affinities 0.3 and 0.4 eV off on average, and up to 0.9 and 1.2; the surface energy is untested."}, "notes": ["Layers, chains or molecules can stay where the learned potential left them, with forces under the limit, so the outer atoms' moves are unsure.", "The cut isn't flat, but goes round some atoms.", "The cut breaks 6.6 Bi–O (2.28 to 2.65 Å) bonds per nm², for the two new faces together.", "The slab is bare and stoichiometric. A learned potential (PET-OMat) chose its cut and starting positions, from which r²SCAN+rVV10 relaxed it, with its middle held. A reconstruction may have been missed.", "The remaining notes are on the crystal's structure and ground state.", "Without spin–orbit coupling, a wide gap in r²SCAN+rVV10 of an oxide of Bi is typically within about 10% of the measured edge of absorption.", "With spin–orbit coupling a gap in r²SCAN+rVV10 is usually too narrow, so it needn't be nearer the real one than the gap without."], "caution": "The crystal's structure or ground state is in some doubt; see the notes after the results.", "values": {"surface_energy_J_per_m2": 0.42, "ionisation_energy_eV": 6.0, "electron_affinity_eV": 3.29, "ionisation_energy_hse06_eV": 6.32, "electron_affinity_hse06_eV": 3.02, "gap_at_face_eV": 2.71, "tensile_surface_stress_averaged_over_directions_N_per_m": 0.0, "outer_atoms_move_out_from_slab_middle_A": {"O": -0.18}}, "structure": {"cell": {"a": 9.074, "b": 7.078, "c": 8.014, "beta": 104.23}, "sites": [["Bi", "4e", 0.0951, 0.1265, 0.328], ["Te", "4e", 0.2371, 0.6784, 0.507], ["I", "4e", 0.3705, 0.1636, 0.6474], ["O", "4e", 0.0696, 0.6473, 0.9721], ["O", "4e", 0.1084, 0.0029, 0.8748], ["O", "4e", 0.2093, 0.6202, 0.7273]], "relaxed_in": "r²SCAN+rVV10", "starting_structure": "a calculated one from the Materials Project", "slab": {"atoms": 72, "thickness_A": 16.5, "surface_cell": {"a": 8.01, "b": 11.51, "gamma": 101.2}}}, "ground_state": {"method": "r²SCAN+rVV10", "program": "dft", "energy_above_hull_meV_per_atom": 0, "magnetic_order": "none"}, "notes_on_the_results": {"notes": ["The values leave out spin–orbit coupling, which takes the crystal's gap from 2.71 to 2.30 eV, and can move both band edges.", "The remaining notes are on the crystal's structure and ground state.", "Learned potentials relaxed some other structures of this formula and put them higher, and DFT didn't calculate them, so one may still be lower.", "The ground state's band edges weren't searched for again with spin–orbit coupling, so its gap with that may be too wide."]}, "run_times": {"this_property": ["The learned potential PET-OMat, first guess at the structure, which DFT may not use (24 atoms): 13 s on 4 vCPUs (Intel Xeon).", "The learned potential PET-OMat, screening and relaxations of candidate slabs, 3 runs (at most 128 atoms): from 1.9 min (1 face) to 8.6 min (15 faces) on 16 vCPUs, summing to 13 min.", "r²SCAN+rVV10 relaxation in a fixed cell, 8 runs (cell with vacuum): from 29 s (48 atoms, 6 k-points, 7 steps) to 1.7 min (120 atoms, 2 k-points, 6 steps) on 16 vCPUs (AMD EPYC), summing to 8.9 min.", "r²SCAN+rVV10 single point, 14 runs: from 9 s (24 atoms, 30 k-points) to 90 s (120 atoms, 6 k-points, cell with vacuum) on 16 vCPUs (AMD EPYC), summing to 7.8 min.", "r²SCAN+rVV10 single point (24 atoms, 3×3×3 k-mesh): 24 s on 4 vCPUs (Intel Xeon).", "r²SCAN+rVV10 single point with band energies, 4 runs (cell with vacuum): from 70 s (72 atoms, 9 k-points, bands at 16 k-points) to 4.5 min (120 atoms, 6 k-points, bands at 17 k-points) on 16 vCPUs (AMD EPYC), summing to 11 min.", "r²SCAN+rVV10 single point with band energies, 2 runs (24 atoms, bands at 1 k-point): 16 s (18 k-points) and 20 s (24 k-points) on 4 vCPUs (AMD EPYC).", "HSE06 single point with band energies (24 atoms, 24 k-points, bands at 3 k-points): 30 s on 32 vCPUs (AMD EPYC).", "HSE06 single point, 4 runs (cell with vacuum): from 81 s (48 atoms, 4 k-points) to 2.1 min (72 atoms, 2 k-points) on 16 vCPUs (AMD EPYC), summing to 7.4 min.", "Together these used 13 vCPU-hours.", "These runs were for 4 cuts of its faces together."]}}